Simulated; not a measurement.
{"formula": "Ba2OBr2", "space_group": "Ibam", "property": "dielectric response", "method": {"name": "r²SCAN perturbation theory for the field, and r²SCAN+rVV10 finite displacements for the vibrations, at 0 K", "program": "dft", "known_error": "In our tests against measurements, in r²SCAN, electronic permittivities of main-group and closed-shell compounds were typically 4% too high (65 crystals), and static ones under 20 were 4% off (85, mostly measured at room temperature)."}, "notes": ["The indices and the reflectance, at normal incidence, hold well below the gap and above the vibrations, and the polarisability is by Clausius and Mossotti's relation. A single permittivity is a mean over directions, and the single index and the reflectance follow from the mean electronic permittivity. The principal indices are listed lowest first, and the birefringence is their spread.", "Tensors have x along a and y in the plane of a and b, and a Born tensor is that of the atom at its site's listed position, with a row for each direction of the field.", "The listed frequencies are harmonic, at Γ and transverse, with each degenerate set given once. Stability away from Γ wasn't calculated.", "The remaining notes are on the crystal's structure and ground state.", "The gap in r²SCAN+rVV10 is typically 20 to 30% too narrow, by our tests."], "values": {"static_permittivity": 8.64, "electronic_permittivity": 3.31, "ionic_permittivity": 5.33, "refractive_index": 1.82, "principal_refractive_indices": [1.807, 1.816, 1.833], "birefringence": 0.026, "reflectance_below_the_gap": 0.084, "electronic_polarisability_Å3_per_formula_unit": 16.1, "static_permittivity_tensor": [[8.66, 0, 0], [0, 7.26, 0], [0, 0, 9.99]], "electronic_permittivity_tensor": [[3.27, 0, 0], [0, 3.3, 0], [0, 0, 3.36]], "born_charges_e": [{"site": "Ba", "mean": 2.6, "tensor": [[2.51, 0.56, 0], [0.54, 2.54, 0], [0, 0, 2.77]]}, {"site": "O", "mean": -2.62, "tensor": [[-2.52, 0, 0], [0, -2.2, 0], [0, 0, -3.14]]}, {"site": "Br", "mean": -1.29, "tensor": [[-1.25, -0.03, 0], [0.05, -1.44, 0], [0, 0, -1.19]]}], "infrared_active_frequencies_cm-1": [73, 75, 77, 83, 86, 107, 109, 297, 349, 352], "permittivity_that_each_adds": [0.2, 1.38, 0.0, 0.23, 1.1, 0.13, 0.79, 0.83, 0.3, 0.37], "other_optical_frequencies_cm-1": [58, 63, 67, 78, 82, 86, 86, 89, 93, 96, 108, 128, 134, 162, 251, 270, 413], "highest_polar_longitudinal_frequency_cm-1": 410}, "structure": {"cell": {"a": 7.181, "b": 13.111, "c": 6.575}, "sites": [["Ba", "8j", 0.187, 0.099, 0], ["O", "4a", 0, 0, 0.25], ["Br", "8j", 0.1551, 0.3527, 0]], "relaxed_in": "r²SCAN+rVV10", "starting_structure": "a calculated one from the Materials Project"}, "ground_state": {"method": "r²SCAN+rVV10", "program": "dft", "energy_above_hull_meV_per_atom": 0, "magnetic_order": "none"}, "notes_on_the_results": {"notes": ["Of the 5.33 that the ions add to the mean permittivity, 1.38 comes from the vibration at 75 cm⁻¹ (kinetic energy 64% Br and 35% Ba), 1.10 from that at 86 cm⁻¹ (51% Br and 49% Ba) and 0.83 from that at 297 cm⁻¹ (95% O). The lowest vibration that adds 0.1 or more is at 73 cm⁻¹ (75% Br and 24% Ba), and adds 0.20. The polar vibrations' mean frequency, weighted by what each adds and taken over inverse squares, is 98 cm⁻¹.", "The lowest optical vibration's kinetic energy is 94% Ba, and the highest one's 98% O.", "The structure's symmetry forbids piezoelectricity."]}, "run_times": {"this_property": ["r²SCAN+rVV10 finite-difference Γ-point phonons with their ground state (10 atoms, 32 k-points): 18 s on 16 vCPUs (AMD EPYC).", "r²SCAN DFPT permittivity and Born charges with their ground state (10 atoms, 32 k-points, further k-points of its own for the field's response): 11 s on 16 vCPUs (AMD EPYC).", "Together these used 7.7 vCPU-minutes."]}}